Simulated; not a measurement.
{"property": "binding of a point defect to a dislocation", "host": "GaAs", "host_structure": "zinc-blende", "dislocation": "Lomer edge dislocation", "burgers_vector": "1/2⟨110⟩, 4.01 Å long", "line": "⟨110⟩", "glide_plane": "{001}", "core": "Ga core", "form": "5/7 ring (rings as seen along the line)", "defect": "interstitial Ni", "series": ["Interstitials at the Lomer edge dislocation (Ga core) in GaAs, by defect", "Interstitial Ni at the dislocations of GaAs, by dislocation"], "definition": "The defect's energy in the perfect crystal less that at its best place found at the core, each over the same cell without it, so that a positive value means attraction. The defect is defined by the atoms added and removed, and may take any shape. The main value has the Fermi level 47% of the way up each method's own gap, which is about as near to the middle as the clean cores stay neutral in HSE06, and on each side the charge that HSE06 makes stable there, among those found. The cores' own bands keep their filling.", "cell": "A periodic cell of 560 atoms, 16.0 Å long along the line, has two straight dislocations of opposite sign. Each lies 20 Å from the nearest other, and the cell was strained to cancel its mean stress, except along the line. The two cores are chemically unlike, and can carry opposite charges, which shifts each one's electrostatic potential. One dislocation takes the defect.", "method": "Plane-wave PAW DFT in our DFT code, at 0 K, with no vibrations or spin–orbit coupling. Every run has a cutoff of 330 eV (the middle of its fade, and below the program's default for many elements), with our DFT code's larger frozen core for As, and Gaussian smearing of 0.01 eV. r²SCAN relaxed the structures, at its own lattice. The values in HSE06 and a dielectric-dependent r²SCAN hybrid (8.6% exact exchange, which is 1/ε∞ in r²SCAN) are single points on those. Each supercell's energy follows our DFT code's search for lower electronic states, magnetic ones included. The reference is a perfect supercell of 576 atoms with the same length along the line. Forces are under 0.02 eV/Å, at the k-point (¼, ¼, ¼). Charged cells have Kumagai and Oba's correction, with r²SCAN's static permittivity (a mean of 13.7), and the two cells are aligned by the potential at the atoms farthest from the cores. A charge counts only where our own test finds its carriers bound to the defect, and not spread through the cell or along a core. A carrier that only a hybrid's own relaxation would trap is missed.", "search": "At the core the learned potential PET-OMat made 94 relaxations, from unlike hollows and other places and from random leaps. At each charge of the main search another learned potential relaxed 74 starts. In 160 more in all, the interstitial had changed places with a near atom. DFT relaxed 16 structures: the lowest of those, and at other charges its own lowest and some with a bond opened. The perfect crystal was searched likewise, with 6 in DFT.", "known_errors": "This kind of calculation missed its small check against measurements. In Si, r²SCAN binds neutral O 44% and neutral B 90% more strongly than measured, and neutral Au 53% more weakly, though measurements average over sites. A weaker check of sites, mostly against images of nitride alloys, passed with 9 of 10: in eight cases in GaN, AlN and diamond (four from one experiment) r²SCAN puts the solute on the observed side of the core, as its size alone would, and in GaN it picks the dislocation that gathers more Al, but not the one that gathers more Mg. Binding energies in other hosts, and the charge levels, are unchecked. In 15 repeats, a cell with 1.8 times the atoms changed r²SCAN's binding by 0.025 eV (3%) on average, and by up to 0.08 eV (20%) for a charged dopant in GaAs. In 5, a longer line changed it by 0.016 eV (1%) on average. In 29 random cases, two searches from different seeds, one twice as wide and neither with exchanges of atoms, gave main values within 0.05 eV in 25. For a vacancy and an interstitial in SiC they differed by 0.6 and 0.7 eV (19 and 66%). In 6 cases the energy at some charge differed by over 0.1 eV, so the other charges and the levels are less sure. On 67 bindings in 14 semiconductors, r²SCAN in VASP differed by 0.024 eV (2%) on average, and at most by 0.18 eV (43%), for Cu in InP. That leaves out five in which VASP ended in another spin state, and those in which it gave no value. In 58 tests of r²SCAN, PBEsol and RPBE on small cells, these settings gave forces within 0.5% of those at 600 eV with the default cores.", "doubts": ["A charged defect's binding here includes the electrostatic potential of a charged line, which depends on the distance to the other core, and in a real crystal on its screening.", "Some of these results are doubtful; see the notes after them."], "charge": {"at_the_core": 1, "in_the_perfect_crystal": 0}, "binding_energy_eV": {"r²SCAN": 0.52, "HSE06": 0.66, "dielectric-dependent r²SCAN hybrid": 0.59}, "by_charge": {"+2": {"r²SCAN at the core": "3 As + 3 Ga at 2.31–2.55 Å, 2.0 μB, but not stable while the clean core is neutral, so the core itself may hold these carriers", "r²SCAN in the perfect crystal": "leaves holes in a band"}, "+1": {"r²SCAN at the core": "3 As + 3 Ga at 2.31–2.58 Å, 1.0 μB", "r²SCAN in the perfect crystal": "3 As + 3 Ga at 2.35–2.50 Å, 1.0 μB", "binding_eV": {"r²SCAN": 0.8, "HSE06": 0.7}}, "0": {"r²SCAN at the core": "2 Ga + 3 As at 2.33–2.61 Å, 0.0 μB", "r²SCAN in the perfect crystal": "3 As + 3 Ga at 2.39–2.43 Å, 0.0 μB", "binding_eV": {"r²SCAN": 0.63, "HSE06": 0.57}}, "−2": {"r²SCAN at the core": "leaves electrons in a band", "r²SCAN in the perfect crystal": "leaves electrons in a band"}}, "charge_levels": {"about": "Transitions between the charges that count, in eV above the perfect crystal's valence edge, so with no shallow, hydrogen-like ones. HSE06 has only the charges that r²SCAN makes stable in or near its gap, at the core or in the crystal. The core's are given only within the window in which the clean core stays neutral, as judged by the clean array's bands and by opening a bond to trap two carriers.", "r²SCAN": {"crystal's_gap": 0.96, "in_the_perfect_crystal": {"+1/0": 0.17}, "window": [0.24, 0.37], "at_the_core": "none found", "binding_eV_with_the_Fermi_level_at_the_window's_ends": [0.73, 0.63]}, "HSE06": {"crystal's_gap": 1.36, "in_the_perfect_crystal": {"+1/0": 0.6}, "window": [0.28, 0.69], "at_the_core": "none found", "binding_eV_with_the_Fermi_level_at_the_window's_ends": [0.7, 0.61]}}, "structures_in_r²SCAN": {"about": "Of the main states. Atoms are given in Å from the guest, with z along the line, and at the core y normal to {001}. The crystal's nearest neighbours are 2.45 Å apart. An interstitial's clean site is the six nearest atoms of the clean cell. A Löwdin charge depends on its basis, and suits only a comparison of the two places.", "clean_core": {"period_ang": 4.01, "in_8.02_ang_of_line": {"rings_of_3_4_5_or_7_atoms": {"5": 4, "7": 4}, "atoms_without_their_four_usual_neighbours": {"Ga bonded to 3 As and 1 Ga": 4}}, "shortest_and_longest_bonds_ang": {"Ga–As": [2.37, 2.71], "Ga–Ga": [2.43, 2.44]}, "least_and_greatest_bond_angle_deg": [98, 133]}, "at_the_core": {"ang_from_the_core's_middle": 2.4, "side": "the extra half-plane's (compressed)", "clean_site's_Voronoi_volume_percent_over_the_crystal's": 2.2, "electron's_potential_energy_at_the_clean_site_over_the_far_atoms'_eV": 0.56, "nearest_atoms": "3 As + 3 Ga at 2.31–2.58 Å", "host_atoms_that_moved_over_0.3_bonds": 0, "Lowdin_charge_e": 0.64, "moment_added_to_the_cell_muB": 1.0, "guest's_Hirshfeld_moment_muB": 0.49, "charge_correction_eV": 0.05, "atoms": ["Ni 0.00 0.00 0.00", "As -0.67 0.72 -2.10", "Ga -0.01 2.31 0.02", "As -0.67 0.73 2.11", "As 0.43 -2.32 0.01", "Ga 1.11 -0.99 -2.09", "Ga 1.10 -0.98 2.11", "Ga -2.84 -0.65 -2.02", "Ga -2.84 -0.65 2.05", "As -3.24 -2.01 0.02", "Ga -1.54 -3.67 0.02", "As 2.35 3.43 0.02", "Ga 3.54 -1.01 -2.01", "Ga 3.53 -1.01 2.04", "As -2.06 3.69 0.01"]}, "in_the_perfect_crystal": {"nearest_atoms": "3 As + 3 Ga at 2.39–2.43 Å", "host_atoms_that_moved_over_0.3_bonds": 0, "Lowdin_charge_e": 0.48, "moment_added_to_the_cell_muB": 0.0, "relaxation_volume_from_the_cell's_pressure_ang3": 7.4, "atoms": ["Ni 0.00 0.00 0.00", "As -0.11 1.21 2.05", "As -0.11 1.21 -2.05", "As 1.07 -2.14 0.00", "Ga -1.34 2.02 0.00", "Ga -0.16 -1.31 -2.04", "Ga -0.16 -1.31 2.04", "As 3.33 1.18 0.00", "Ga 2.20 2.01 -2.02", "Ga 2.20 2.01 2.02", "Ga 3.37 -1.28 0.00", "Ga -3.60 -1.27 0.00", "As -3.64 1.18 0.00", "As -2.47 -2.11 -2.02", "As -2.47 -2.11 2.02"]}}, "notes_on_the_results": {"doubts": ["In r²SCAN the clean cell would itself take up charge at that Fermi level, so the neutral line isn't the true reference there.", "So whatever happens over about 5 Å from a core may owe more to the cell than to a lone dislocation."]}, "run_times": ["r²SCAN relaxation of the host alone in the dipole's cell, with a search for lower electronic states, in our DFT code (560 atoms): 49 s on one H200.", "a search of a defect's sites and shapes, with the learned potential PET-OMat, 2 runs (560 to 576 atoms): 184 to 255 s each on 16 vCPUs (AMD EPYC, Intel Xeon).", "r²SCAN relaxation of the defect in the dipole's cell, with a search for lower electronic states, in our DFT code, 16 runs (561 atoms): 91 to 150 s each on one H100.", "relaxations with a learned potential, and not DFT, 13 runs (561 to 577 atoms): 6 to 16 s each on one shared H100.", "HSE06 single point of the defect in the dipole's cell, with a search for lower electronic states, in our DFT code, 3 runs (561 atoms): 137 to 231 s each on one H100.", "HSE06 single point of the host alone in the dipole's cell, with a search for lower electronic states, in our DFT code (560 atoms): 83 s on one H200.", "r²SCAN relaxation of carriers that the clean core traps, in the dipole's cell, with a search for lower electronic states, in our DFT code, 2 runs (560 atoms): 45 to 52 s each on one H200.", "HSE06 single point of carriers that the clean core traps, in the dipole's cell, with a search for lower electronic states, in our DFT code (560 atoms): 82 s on one H200.", "dielectric-dependent r²SCAN hybrid single point of the defect in the dipole's cell, with a search for lower electronic states, in our DFT code (561 atoms): 207 s on one H100.", "dielectric-dependent r²SCAN hybrid single point of the host alone in the dipole's cell, with a search for lower electronic states, in our DFT code (560 atoms): 116 s on one H200.", "r²SCAN relaxation of the host alone in the perfect supercell, with a search for lower electronic states, in our DFT code (576 atoms): 41 s on one H100.", "r²SCAN relaxation of the defect in the perfect supercell, with a search for lower electronic states, in our DFT code, 6 runs (577 atoms): 60 to 193 s each on one H200.", "HSE06 single point of the defect in the perfect supercell, with a search for lower electronic states, in our DFT code, 2 runs (577 atoms): 115 to 360 s each on one H200.", "HSE06 single point of the host alone in the perfect supercell, with a search for lower electronic states, in our DFT code (576 atoms): 87 s on one H200.", "dielectric-dependent r²SCAN hybrid single point of the defect in the perfect supercell, with a search for lower electronic states, in our DFT code (577 atoms): 143 s on one H200.", "dielectric-dependent r²SCAN hybrid single point of the host alone in the perfect supercell, with a search for lower electronic states, in our DFT code (576 atoms): 114 s on one H200."]}